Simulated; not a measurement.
{"formula": "MgSnN2", "space_group": "I-42d", "property": "point defect", "of": {"defect": "Sn on N's site"}, "method": {"name": "r²SCAN supercell at one k-point, searched from several starting structures in PBEsol, relaxed in VASP, given its energies by single points in our DFT code, corrected for its size, and set against HSE06's band edges", "program": "VASP 6.6.1 for the supercells' structures, with our DFT code for their energies, our DFT code for the band edges and the permittivity, and pydefect 0.10.1 for the correction", "known_error": "This sort of defect wasn't checked systematically, but donors' levels deeper than 0.1 eV were 0.4 eV from measured ones on average, and anion vacancies' 0.6 eV; formation energies were 0.5 eV off for Schottky and Frenkel pairs, nearly all in halides, and a like calculation of neutral oxygen vacancies was 0.8 eV off. All those tests but the oxygen vacancies' had VASP's energies for the supercells, and not our DFT code's. The cells weren't relaxed again in our DFT code, which would usually change the energies only slightly."}, "notes": ["Charges from +3 to −1 were calculated, in a supercell of 64 atoms whose images lie 9.7 Å apart. There, at one mean-value k-point, away from Γ, VASP relaxed 16 defect structures with PBEsol, and then, with r²SCAN, the best at each charge that the defect held. A relaxation stops, often at its first step in the second functional, once it is predicted to gain under 4 meV more in the first or 8 meV in the second, and that gain is counted. One that runs out of steps may have up to 50 meV left. The size correction (after Kumagai and Oba) uses a static permittivity of 9.3 to 10.2 by axis.", "The remaining notes are on the crystal's structure and ground state.", "The gap in r²SCAN is typically 20 to 30% too narrow, by our tests."], "caution": "Some of these results are doubtful; see the notes after them.", "structure": {"cell": {"a": 4.83, "c": 9.564}, "sites": [["Mg", "4a", 0, 0, 0], ["Sn", "4b", 0, 0, 0.5], ["N", "8d", 0.254, 0.25, 0.125]], "relaxed_in": "r²SCAN", "starting_structure": "a calculated one from the Open Quantum Materials Database"}, "values": {"host_band_gap_eV": 2.18, "stable_charges": null, "transition_levels": [{"charges": "+3/+1", "above_valence_band_eV": null, "below_conduction_band_eV": null}, {"charges": "+1/0", "above_valence_band_eV": null, "below_conduction_band_eV": null}], "formation_energy_with_fermi_level_at_valence_band_top_eV": {"+3": null, "+2": null, "+1": null, "0": 5.57, "-1": 8.21}, "formation_energy_with_fermi_level_in_mid_gap_eV": null, "growth_for_these_energies": {"chemical_potentials_from_elements_at_0_K_eV": {"Sn": 0.0, "N": -0.29}, "in_equilibrium_with": ["elemental Sn", "solid Mg₃N₂ from the Materials Project"]}, "unpaired_electrons": {"+3": null, "+1": null, "0": 1}}, "ground_state": {"method": "r²SCAN", "program": "our DFT code", "energy_above_hull_meV_per_atom": 21, "magnetic_order": "none"}, "notes_on_the_results": {"notes": ["Aligned by the mean electrostatic potential, HSE06's valence-band top lies 0.54 eV below r²SCAN's, and its conduction-band bottom 0.12 eV above r²SCAN's, whose gap is 1.51 eV with the supercell's settings. These values leave out spin–orbit coupling, which hardly changes the ground state's gap. Unless it is said below, a deep level stays put while those edges move, so its depth changes by that edge's shift.", "The formation energies and levels are from single points in our DFT code with r²SCAN, at the same k-point, on the structures that VASP relaxed: the perfect cell's and the defect's at charges of +3, +2, +1, 0 and −1. The elements' energies are our DFT code's too, as the chemical potentials are. The structures, the spins and the orbitals that decide which states count are VASP's. So are r²SCAN's own gap and band edges above.", "No negative state was found to be stable in the gap (though the crossing (0/−1) lies only 0.46 eV inside the conduction band).", "At a charge of 0, with one unpaired electron and 51% of the atoms' spin on one Sn, it has 2 Mg at 2.55 Å and 2 Sn at 2.57 to 2.63 Å, where N had 2 Sn at 2.07 Å and 2 Mg at 2.10 Å, and lies 0.5 Å off the site, and 2 Mg atoms have moved 0.7 Å away from the defect's site. At a charge of +1, it has 2 Mg at 2.59 to 2.65 Å, 2 Sn at 2.63 Å and 1 N at 3.15 Å, where N had 2 Sn at 2.07 Å and 2 Mg at 2.10 Å, and lies 0.5 Å off the site, and 2 Mg atoms have moved 0.7 to 0.9 Å away from the defect's site. At a charge of +3, it has 3 N at 2.20 to 2.26 Å and 2 Mg at 2.62 to 2.67 Å, where N had 2 Sn at 2.07 Å and 2 Mg at 2.10 Å (of which 2 Sn are now 2.79 to 3.60 Å away), and lies 1.5 Å off the site, and one Mg atom has moved 0.9 Å away from the defect's site.", "By these energies the crystal can't form from N₂ at 1000 K and 1 bar (−1.03 eV for N), so the growth that needs the least of that gas is taken, whether or not it is the best.", "The spin isn't settled, since with two unpaired electrons the charge of +1 lies only about 0.02 eV higher than with none. Not every starting structure settled in the search for a distortion that traps an electron at a charge of +1, so a lower state at a charge of 0 may have been missed.", "A separate search, for the crystal's doping limits, found this defect lower, with a formation energy at the valence-band top of 0.78 eV at a charge of +5 and −0.58 eV at +4 (for a charged state, that is VASP's energy plus the two codes' difference in this study). So which charges are stable isn't settled, nor is any level or energy that this undercuts.", "The size correction reaches 2.4 eV, so the energy at a charge of +3 is less sure. No charge more positive than +3 was calculated, though it may reach one, so a level may be missing, and the formation energy too high. Each charge's spin was chosen at a k-point that splits degenerate levels, and in PBEsol unless another came close there, so a higher one may be the true one. Only the nearest neighbours are listed, so longer bonds may be left out.", "With two or more holes, this defect may have a lower structure than the search found, since the atoms around it can then bond or move in more ways than were tried. So the values that this is likeliest to change aren't given, and the others are for the structures that were found.", "The remaining notes are on the crystal's structure and ground state.", "The crystal lies 21 meV per atom above another structure of this formula, one from the Materials Project in space group Pna2_1."]}, "run_times": {"this_property": ["Our DFT code, HSE06 single point (8 atoms, 147 k-points): 7.6 min on 16 vCPUs (AMD EPYC).", "Our DFT code, r²SCAN single point with band energies (8 atoms, 6×6×6 k-mesh, bands at 4 k-points): 8 s on 4 vCPUs (AMD EPYC).", "Our DFT code, r²SCAN DFPT Γ-point phonons, permittivity and Born charges with their ground state (8 atoms, 200 k-points, further k-points of its own for the field's response): 28 s on 16 vCPUs (AMD EPYC).", "pydefect, finite-size charge corrections, 18 runs: 2 to 3 s each on 4 vCPUs, summing to 39 s.", "Our DFT code, r²SCAN single point, 6 runs (64 atoms, 1 k-point): from 22 s (charged cell) to 2.3 min (spin-polarised, charged cell) on 4 vCPUs (Intel Xeon), summing to 7.1 min.", "Its runs, timed or not, include those on the perfect crystal, and any on an element, but not those behind its hull of competing phases."]}}